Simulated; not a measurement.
{"formula": "UNp2HfN4", "space_group": "P2/m", "property": "magnetic ground state among collinear orders", "method": {"name": "r²SCAN", "program": "dft", "known_error": "On compounds of Ce, Yb and the actinides in our tests, it told rightly whether a magnet has a net moment or is an antiferromagnet in 29 of 41, and gave moments to 30 of 43 that have no magnetic order."}, "notes": ["The moments are spins alone, and a site's is that within a sphere whose radius is about 0.4 of its atom's shortest bond.", "A label such as Np1 counts that element's sites, in the structure's order.", "The values with spin–orbit coupling rest on a further run, with no atom moved and the spins started along c. All the others leave it out. A small change in an actinide's spin doesn't show that the coupling matters little.", "A partly filled 5f shell has several states in r²SCAN, and a calculation can end in one that is up to 0.1 eV per atom above the lowest, with another gap and another ranking of the magnetic orders. In our tests, r²SCAN's volumes for metals with moments on uranium, plutonium or americium ran from 6% too small to 15% too large. In our tests against measurement, r²SCAN bound U₂N₃ too strongly, by 0.12 to 0.15 eV per atom, though it had UN's formation energy right.", "The moments on uranium and neptunium are the spins alone, without the orbital moment, which opposes the spin and is usually as large or larger. The real moments on uranium and neptunium, and their order, may be quite different, and in many such metals they vanish.", "DFT can miss strong correlation in the 5f bands of uranium and neptunium, so the real states at the Fermi level may be quite different.", "r²SCAN can give a metal moments that are too large, or that the real one lacks, and can choose the wrong order."], "caution": "Some of these results are doubtful; see the notes after them.", "structure": {"cell": {"a": 5.894, "b": 3.366, "c": 5.91, "beta": 108.75}, "sites": [["U", "1a", 0, 0, 0], ["Np", "1f", 0, 0.5, 0.5], ["Np", "1g", 0.5, 0, 0.5], ["Hf", "1e", 0.5, 0.5, 0], ["N", "2m", 0.269, 0, 0.7795], ["N", "2n", 0.2573, 0.5, 0.2255]], "relaxed_in": "r²SCAN", "starting_structure": "a calculated one from the Alexandria database"}, "values": {"magnetic_order": "antiferromagnetic", "kind_of_order_is_decided_in_this_method": true, "net_moment_μB_per_formula_unit": 0.0, "site_moments_μB": {"U": [0.81, -0.81], "Np1": [3.0, -3.0], "Np2": [2.83, -2.83], "N1": [0.09, -0.09, 0.0], "N2": [0.04, -0.04, 0.0]}, "with_spin_orbit": {"sizes_of_spin_moments_μB": {"U": 0.62, "Np": {"from": 2.61, "to": 2.79}}}, "without_it_on_the_same_k_points": {"sizes_of_spin_moments_μB": {"U": 0.81, "Np": {"from": 2.83, "to": 3.0}}}, "list_of_orders": [{"order": "the ground state's order (spins opposed in none of the Np1–Np1 pairs at 3.37 Å, none of the Np2–Np2 pairs at 3.37 Å, half of the Np1–Np2 pairs at 3.39 Å, all of the Np2–Np2 pairs at 5.89 Å and all of the Np1–Np1 pairs at 5.93 Å)", "energy_meV_per_magnetic_atom": -3.9}, {"order": "spins opposed in none of the Np1–Np1 pairs at 3.37 Å, all of the Np2–Np2 pairs at 3.37 Å, half of the Np1–Np2 pairs at 3.39 Å, all of the Np2–Np2 pairs at 5.89 Å and none of the Np1–Np1 pairs at 5.93 Å", "energy_meV_per_magnetic_atom": -2.9}, {"order": "parallel spins on Np1 and Np2 with U opposed", "energy_meV_per_magnetic_atom": 0}, {"order": "spins opposed in all of the Np1–Np1 pairs at 3.37 Å, all of the Np2–Np2 pairs at 3.37 Å, half of the Np1–Np2 pairs at 3.39 Å, all of the Np2–Np2 pairs at 5.89 Å and all of the Np1–Np1 pairs at 5.93 Å (0.6 μB on U)", "energy_meV_per_magnetic_atom": 12.0}]}, "ground_state": {"method": "r²SCAN", "program": "dft", "energy_above_hull_meV_per_atom": 2}, "notes_on_the_results": {"notes": ["By their coarse meshes of k-points, the list's energies can be several meV off.", "Spins are parallel out to 3.37 Å, and opposed in half of the Np1–Np2 pairs at 3.39 Å and in half of the Np1–U pairs at 3.40 Å. The spins form (101) layers 1.7 Å apart, two up and two down. The pairs that N bridges at over 140° are Np–N–U at 4.81 Å (172°), 2/3 opposed.", "This is the lowest state found from 16 collinear starts. The list's distances and energies, per U or Np atom, are from rougher runs with fewer k-points, on the structure relaxed from parallel spins. With the two compared states relaxed and with the full k-points, this state lies 5.1 meV per U or Np atom below the state whose large Np spins are parallel. The list leaves out further states, from +8.1 up."]}}